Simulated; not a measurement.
{"formula": "CuIn3P2S2", "space_group": "P-4m2", "property": "surface energy and band edges", "of": {"face": "(1 1 4)", "termination": "CuIn3P2S2, with CuIn3P2S2 at 2.02 Å beneath it as cut"}, "method": {"name": "r²SCAN on a slab, with HSE06 for the band edges that are marked so", "program": "dft", "known_error": "In our tests on ten faces, ionisation energies were on average 0.4 eV off in HSE06 and 0.8 in r²SCAN, and up to 1.1 and 1.7 too low (MgO), and seven faces' affinities 0.3 and 0.4 eV off on average, and up to 0.9 and 1.2; the surface energy is untested."}, "notes": ["The cut breaks 4.3 In–P (2.53 to 2.54 Å), 2.1 Cu–S (2.34 Å) and 2.1 In–S (2.52 Å) bonds per nm², for the two new faces together.", "The slab is bare and stoichiometric. A learned potential (PET-OMat) chose its cut and starting positions, from which r²SCAN relaxed it, with its middle held. A reconstruction may have been missed.", "The remaining notes are on the crystal's structure and ground state.", "r²SCAN puts Cu's and Ag's filled d levels too high, so such a compound's gap is typically 0.6 to 1.1 eV too narrow, and can close."], "structure": {"cell": {"a": 4.082, "c": 11.261}, "sites": [["Cu", "1a", 0, 0, 0], ["In", "1d", 0, 0, 0.5], ["In", "2f", 0.5, 0.5, 0.2325], ["P", "2g", 0, 0.5, 0.3658], ["S", "2g", 0, 0.5, 0.8981]], "relaxed_in": "r²SCAN", "starting_structure": "a calculated one, made by putting other elements into a structure from the Materials Project or the Crystallography Open Database and relaxing it with the learned potential PET-OMat", "slab": {"atoms": 72, "thickness_A": 18.1, "surface_cell": {"a": 5.77, "b": 16.13, "gamma": 90.0}}}, "values": {"surface_energy_J_per_m2": 0.6, "ionisation_energy_eV": 4.89, "electron_affinity_eV": 4.6, "ionisation_energy_hse06_eV": 5.46, "electron_affinity_hse06_eV": 4.44, "gap_at_face_eV": 0.29, "tensile_surface_stress_averaged_over_directions_N_per_m": 0.2, "outer_atoms_move_out_from_slab_middle_A": {"S": {"least": -0.07, "greatest": 0.15}, "In": {"least": -0.49, "greatest": -0.35}, "P": 0.3, "Cu": -0.61}}, "ground_state": {"method": "r²SCAN", "program": "dft", "energy_above_hull_meV_per_atom": 15, "magnetic_order": "none"}, "run_times": {"this_property": ["The learned potential PET-OMat, first guess at the structure, which DFT may not use (8 atoms): 8 s on 4 vCPUs (AMD EPYC).", "The learned potential PET-OMat, screening and relaxations of candidate slabs, 2 runs (at most 128 atoms): 29 s (1 face) and 2.8 min (14 faces) on 16 vCPUs (Intel Xeon).", "r²SCAN relaxation in a fixed cell (16 atoms, 16 k-points, cell with vacuum, 4 steps): 35 s on 4 vCPUs (AMD EPYC).", "r²SCAN relaxation in a fixed cell, 3 runs (cell with vacuum): from 26 s (32 atoms, 16 k-points, 4 steps) to 2.4 min (72 atoms, 8 k-points, 5 steps) on 16 vCPUs (AMD EPYC), summing to 4.1 min.", "r²SCAN single point, 6 runs: from 10 s (16 atoms, 9 k-points, cell with vacuum) to 47 s (32 atoms, 25 k-points, cell with vacuum) on 4 vCPUs (AMD EPYC), summing to 2.7 min.", "r²SCAN single point, 2 runs (10 k-points, cell with vacuum): 44 s (48 atoms) and 72 s (72 atoms) on 16 vCPUs (AMD EPYC).", "r²SCAN single point with band energies, 2 runs (cell with vacuum): 27 s (32 atoms, 25 k-points, bands at 17 k-points) and 3.6 min (72 atoms, 10 k-points, bands at 18 k-points) on 16 vCPUs (AMD EPYC).", "r²SCAN single point with band energies (8 atoms, 147 k-points, bands at 1 k-point): 10 s on 4 vCPUs (AMD EPYC).", "HSE06 single point with band energies (8 atoms, 147 k-points, bands at 1 k-point): 30 s on 16 vCPUs (AMD EPYC).", "HSE06 single point, 2 runs (cell with vacuum): 2.2 min (16 atoms, 9 k-points) and 42 min (48 atoms, 3 k-points) on 16 vCPUs (AMD EPYC).", "Together these used 16 vCPU-hours.", "These runs were for 2 cuts of its faces together."]}}